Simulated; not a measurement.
{"material": "AlAs₀.₈₇₅P₀.₁₂₅/Zn₀.₈₇₅Cd₀.₁₂₅Se on GaAs(110)", "family": "junctions between semiconductors of different families", "design": {"substrate": "GaAs", "face": "110", "first": "AlAs0.875P0.125", "second": "Zn0.875Cd0.125Se"}, "junction": "AlAs₀.₈₇₅P₀.₁₂₅/Zn₀.₈₇₅Cd₀.₁₂₅Se on GaAs(110)", "substrate": "GaAs", "face": "110", "method": "VASP. Each layer is strained to the substrate's lattice and relaxed in r²SCAN+rVV10. Its band edges are HSE06's, plus the shift that spin–orbit coupling gives the valence edge in r²SCAN. A superlattice of the two, relaxed in r²SCAN, lines them up. An alloy's conduction edge is the centre of its lowest unfolded valley. Its valence edge comes from the centre of its cell's three top levels, split again by the standard three-band formula, with its parents' calculated splitting under this strain and the cell's own strength of spin–orbit coupling.", "check_against_measurements": {"summary": "Against 14 measured junctions between families, the barrier for holes missed by 0.38 eV on average and by up to 0.75. Ten have germanium or its tin alloy as one side, six of them from one laboratory, and all ten steps came out too large in size. Only two join a III–V to a II–VI, and both came out about 0.2 eV too small. The other two, with silicon and copper chloride, came out 0.6 eV too small, and silicon-rich layers were left out of these rules after that was seen. Ten were measured on (001), where the offset depends on the interface's make-up, and all were calculated on (110). Barriers for electrons missed by 0.34 on average, their changes were no better than predicting none, and the gaps weren't scored.", "properties": {"barrier for holes": {"bar": "missed, with values 0.38 eV off on average against a bar of 0.34, though its error in a change is 0.17 where predicting no change has 0.49", "least_change_taken_as_resolved": "0.65 eV"}}, "failed": {"barrier for electrons": "an error in a change of 0.34 eV, against a bar of 0.17 and 0.33 for predicting no change"}}, "limits": "The atoms are at rest and the interfaces abrupt. Each layer is taken as coherent and uniform, whether or not it could be grown so. This method's gaps are mostly too small, by up to about 0.3 eV in cubic III–V compounds, 0.5 in cubic II–VI ones and 0.9 in ZnO, so it can close a narrow gap that is really open. Real interfaces between families mix and dope each other, which is left out. Against the centre of the top levels in cells of 256 atoms, in r²SCAN without spin–orbit coupling, an alloy's valence edge was mostly within 0.04 eV, but up to 0.12 too low in alloys of very unlike anions, whose highest, partly localised level lay up to 0.18 above it. The small cell also mixes the valleys, so the conduction edge can lie 0.3 eV above the cell's lowest level, and is then uncertain by about 0.1.", "definition": "A barrier is the step in energy that a carrier meets in passing from the first layer into the second, as the mean of the superlattice's two interfaces. For electrons it is the second layer's conduction edge less the first's, and for holes the first layer's valence edge less the second's.", "barriers_eV": {"HSE06": {"electrons": -0.234, "holes": 0.417}, "HSE06 with spin–orbit coupling": {"electrons": -0.234, "holes": 0.39}}, "alignment_as_calculated": "of type II, with electrons in the second layer and holes in the first, whose edges lie 1.75 eV apart, though its smaller barrier is near enough to zero for the method's error to change the type", "first_layer": {"material": "AlAs0.875P0.125", "cell": "one special quasirandom structure of 32 atoms", "unstrained_a_by_Vegards_law_A": 5.64, "mean_strain_in_plane_percent": 0.2, "strain_along_growth_axis_percent": -0.13, "mean_tensile_stress_in_plane_GPa": 0.3, "mean_bond_lengths_A": {"Al–As": 2.452, "Al–P": 2.392}, "band_gap_eV": {"HSE06": 2.07, "HSE06 with spin–orbit coupling": 1.987}, "HSE06_valleys_above_conduction_edge_eV": {"X": [0.0, 0.01, 0.01], "Δ": [0.15, 0.15, 0.15], "L": [0.85, 0.85, 0.88, 0.88], "Γ": [0.92]}, "splitting_of_top_two_valence_bands_from_its_parents_under_this_strain_eV": 0.016, "small_cells_own_highest_level_above_the_valence_edge_eV": 0.003, "structure_before_relaxing": {"cell_A": [[7.992, 0.0, 0.0], [0.0, 11.302, 0.0], [0.0, 0.0, 7.967]], "symbols": ["Al", "As", "Al", "As", "Al", "As", "Al", "As", "Al", "As", "Al", "As", "Al", "As", "Al", "As", "Al", "As", "Al", "As", "Al", "P", "Al", "As", "Al", "As", "Al", "As", "Al", "As", "Al", "P"], "positions_A": [[0.0, 0.0, 0.996], [0.0, 1.413, 2.988], [1.998, 2.826, 2.988], [1.998, 4.238, 0.996], [0.0, 0.0, 4.979], [0.0, 1.413, 6.971], [1.998, 2.826, 6.971], [1.998, 4.238, 4.979], [0.0, 5.651, 0.996], [0.0, 7.064, 2.988], [1.998, 8.476, 2.988], [1.998, 9.889, 0.996], [0.0, 5.651, 4.979], [0.0, 7.064, 6.971], [1.998, 8.476, 6.971], [1.998, 9.889, 4.979], [3.996, 0.0, 0.996], [3.996, 1.413, 2.988], [5.994, 2.826, 2.988], [5.994, 4.238, 0.996], [3.996, 0.0, 4.979], [3.996, 1.413, 6.971], [5.994, 2.826, 6.971], [5.994, 4.238, 4.979], [3.996, 5.651, 0.996], [3.996, 7.064, 2.988], [5.994, 8.476, 2.988], [5.994, 9.889, 0.996], [3.996, 5.651, 4.979], [3.996, 7.064, 6.971], [5.994, 8.476, 6.971], [5.994, 9.889, 4.979]]}, "structure_after_relaxing": {"cell_A": [[7.992, 0.0, 0.0], [0.0, 11.302, 0.0], [0.0, 0.0, 7.966]], "symbols": ["Al", "As", "Al", "As", "Al", "As", "Al", "As", "Al", "As", "Al", "As", "Al", "As", "Al", "As", "Al", "As", "Al", "As", "Al", "P", "Al", "As", "Al", "As", "Al", "As", "Al", "As", "Al", "P"], "positions_A": [[-0.003, -0.001, 0.993], [-0.007, 1.401, 2.996], [2.001, 2.813, 2.993], [2.005, 4.227, 0.987], [-0.043, -0.037, 4.982], [-0.006, 1.405, 6.961], [2.041, 2.776, 6.963], [2.005, 4.227, 4.987], [-0.006, 5.65, 0.989], [-0.009, 7.078, 2.994], [2.004, 8.486, 2.99], [2.007, 9.903, 0.989], [0.0, 5.641, 4.985], [-0.009, 7.077, 6.964], [1.998, 8.477, 6.967], [2.006, 9.906, 4.985], [3.999, 0.035, 0.953], [4.002, 1.399, 2.995], [5.991, 2.822, 2.987], [5.987, 4.227, 0.987], [4.038, -0.001, 5.02], [4.003, 1.401, 6.961], [5.952, 2.786, 6.97], [5.987, 4.227, 4.988], [4.002, 5.659, 0.996], [4.004, 7.078, 2.994], [5.987, 8.523, 3.03], [5.985, 9.9, 0.99], [3.996, 5.65, 4.979], [4.005, 7.078, 6.964], [5.994, 8.514, 6.928], [5.985, 9.903, 4.986]]}}, "second_layer": {"material": "Zn0.875Cd0.125Se", "cell": "one special quasirandom structure of 32 atoms", "unstrained_a_by_Vegards_law_A": 5.706, "mean_strain_in_plane_percent": -0.96, "strain_along_growth_axis_percent": 0.8, "mean_tensile_stress_in_plane_GPa": -1.1, "mean_bond_lengths_A": {"Cd–Se": 2.597, "Zn–Se": 2.444}, "band_gap_eV": {"HSE06": 2.253, "HSE06 with spin–orbit coupling": 2.143}, "HSE06_valleys_above_conduction_edge_eV": {"Γ": [0.0], "L": [1.36, 1.37, 1.22, 1.23], "X": [1.53, 1.52, 1.43], "Δ": [1.65, 1.65, 1.54]}, "splitting_of_top_two_valence_bands_from_its_parents_under_this_strain_eV": 0.063, "small_cells_own_highest_level_above_the_valence_edge_eV": -0.001, "structure_before_relaxing": {"cell_A": [[7.992, 0.0, 0.0], [0.0, 11.302, 0.0], [0.0, 0.0, 8.117]], "symbols": ["Zn", "Se", "Zn", "Se", "Zn", "Se", "Zn", "Se", "Zn", "Se", "Zn", "Se", "Zn", "Se", "Zn", "Se", "Zn", "Se", "Zn", "Se", "Cd", "Se", "Zn", "Se", "Zn", "Se", "Zn", "Se", "Zn", "Se", "Cd", "Se"], "positions_A": [[0.0, 0.0, 1.015], [0.0, 1.413, 3.044], [1.998, 2.826, 3.044], [1.998, 4.238, 1.015], [0.0, 0.0, 5.073], [0.0, 1.413, 7.102], [1.998, 2.826, 7.102], [1.998, 4.238, 5.073], [0.0, 5.651, 1.015], [0.0, 7.064, 3.044], [1.998, 8.476, 3.044], [1.998, 9.889, 1.015], [0.0, 5.651, 5.073], [0.0, 7.064, 7.102], [1.998, 8.476, 7.102], [1.998, 9.889, 5.073], [3.996, 0.0, 1.015], [3.996, 1.413, 3.044], [5.994, 2.826, 3.044], [5.994, 4.238, 1.015], [3.996, 0.0, 5.073], [3.996, 1.413, 7.102], [5.994, 2.826, 7.102], [5.994, 4.238, 5.073], [3.996, 5.651, 1.015], [3.996, 7.064, 3.044], [5.994, 8.476, 3.044], [5.994, 9.889, 1.015], [3.996, 5.651, 5.073], [3.996, 7.064, 7.102], [5.994, 8.476, 7.102], [5.994, 9.889, 5.073]]}, "structure_after_relaxing": {"cell_A": [[7.992, 0.0, 0.0], [0.0, 11.302, 0.0], [0.0, 0.0, 8.134]], "symbols": ["Zn", "Se", "Zn", "Se", "Zn", "Se", "Zn", "Se", "Zn", "Se", "Zn", "Se", "Zn", "Se", "Zn", "Se", "Zn", "Se", "Zn", "Se", "Cd", "Se", "Zn", "Se", "Zn", "Se", "Zn", "Se", "Zn", "Se", "Cd", "Se"], "positions_A": [[0.025, 0.04, 1.034], [0.014, 1.437, 3.049], [1.976, 2.867, 3.032], [1.986, 4.23, 1.025], [0.028, 0.043, 5.064], [0.001, 1.405, 7.116], [1.974, 2.856, 7.135], [2.001, 4.196, 5.074], [0.017, 5.636, 1.034], [0.004, 7.019, 3.039], [1.982, 8.454, 3.031], [1.996, 9.877, 1.018], [0.019, 5.617, 5.06], [0.094, 6.929, 7.119], [1.975, 8.455, 7.142], [1.894, 9.78, 5.088], [3.97, 0.032, 1.038], [3.991, 1.532, 2.945], [6.021, 2.873, 3.031], [6.005, 4.262, 1.016], [3.965, 0.048, 5.075], [3.998, 1.504, 7.231], [6.02, 2.867, 7.135], [5.994, 4.227, 5.082], [3.977, 5.637, 1.038], [3.996, 7.05, 3.049], [6.014, 8.442, 3.025], [5.993, 9.979, 1.13], [3.98, 5.629, 5.061], [3.89, 6.955, 7.117], [6.0, 8.471, 7.145], [6.098, 9.881, 4.97]]}}, "superlattice_before_relaxing": {"cell_A": [[7.992, 0.0, 0.0], [0.0, 11.302, 0.0], [0.0, 0.0, 32.2]], "symbols": ["Al", "As", "Al", "As", "Al", "As", "Al", "As", "Al", "As", "Al", "As", "Al", "As", "Al", "As", "Al", "As", "Al", "As", "Al", "P", "Al", "As", "Al", "As", "Al", "As", "Al", "As", "Al", "P", "Al", "As", "Al", "As", "Al", "As", "Al", "As", "Al", "As", "Al", "As", "Al", "As", "Al", "As", "Al", "As", "Al", "As", "Al", "P", "Al", "As", "Al", "As", "Al", "As", "Al", "As", "Al", "P", "Zn", "Se", "Zn", "Se", "Zn", "Se", "Zn", "Se", "Zn", "Se", "Zn", "Se", "Zn", "Se", "Zn", "Se", "Zn", "Se", "Zn", "Se", "Cd", "Se", "Zn", "Se", "Zn", "Se", "Zn", "Se", "Zn", "Se", "Cd", "Se", "Zn", "Se", "Zn", "Se", "Zn", "Se", "Zn", "Se", "Zn", "Se", "Zn", "Se", "Zn", "Se", "Zn", "Se", "Zn", "Se", "Zn", "Se", "Cd", "Se", "Zn", "Se", "Zn", "Se", "Zn", "Se", "Zn", "Se", "Cd", "Se"], "positions_A": [[7.989, 11.301, 0.993], [7.985, 1.401, 2.996], [2.001, 2.813, 2.993], [2.005, 4.227, 0.987], [7.949, 11.265, 4.982], [7.986, 1.405, 6.961], [2.041, 2.776, 6.963], [2.005, 4.227, 4.987], [7.985, 5.65, 0.989], [7.983, 7.078, 2.994], [2.004, 8.486, 2.99], [2.007, 9.903, 0.989], [0.0, 5.641, 4.985], [7.983, 7.077, 6.964], [1.998, 8.477, 6.967], [2.006, 9.906, 4.985], [3.999, 0.035, 0.953], [4.002, 1.399, 2.995], [5.991, 2.822, 2.987], [5.987, 4.227, 0.987], [4.038, 11.301, 5.02], [4.003, 1.401, 6.961], [5.952, 2.786, 6.97], [5.987, 4.227, 4.988], [4.002, 5.659, 0.996], [4.004, 7.078, 2.994], [5.987, 8.523, 3.03], [5.985, 9.9, 0.99], [3.996, 5.65, 4.979], [4.005, 7.078, 6.964], [5.994, 8.514, 6.928], [5.985, 9.903, 4.986], [7.989, 11.301, 8.959], [7.985, 1.401, 10.962], [2.001, 2.813, 10.959], [2.005, 4.227, 8.952], [7.949, 11.265, 12.948], [7.986, 1.405, 14.927], [2.041, 2.776, 14.929], [2.005, 4.227, 12.953], [7.985, 5.65, 8.955], [7.983, 7.078, 10.96], [2.004, 8.486, 10.956], [2.007, 9.903, 8.955], [0.0, 5.641, 12.951], [7.983, 7.077, 14.929], [1.998, 8.477, 14.933], [2.006, 9.906, 12.951], [3.999, 0.035, 8.919], [4.002, 1.399, 10.961], [5.991, 2.822, 10.953], [5.987, 4.227, 8.952], [4.038, 11.301, 12.986], [4.003, 1.401, 14.927], [5.952, 2.786, 14.936], [5.987, 4.227, 12.953], [4.002, 5.659, 8.961], [4.004, 7.078, 10.96], [5.987, 8.523, 10.996], [5.985, 9.9, 8.955], [3.996, 5.65, 12.944], [4.005, 7.078, 14.929], [5.994, 8.514, 14.894], [5.985, 9.903, 12.952], [0.025, 0.04, 16.965], [0.014, 1.437, 18.981], [1.976, 2.867, 18.964], [1.986, 4.23, 16.957], [0.028, 0.043, 20.995], [0.001, 1.405, 23.047], [1.974, 2.856, 23.067], [2.001, 4.196, 21.006], [0.017, 5.636, 16.966], [0.004, 7.019, 18.971], [1.982, 8.454, 18.962], [1.996, 9.877, 16.949], [0.019, 5.617, 20.991], [0.094, 6.929, 23.05], [1.975, 8.455, 23.073], [1.894, 9.78, 21.02], [3.97, 0.032, 16.97], [3.991, 1.532, 18.877], [6.021, 2.873, 18.962], [6.005, 4.262, 16.948], [3.965, 0.048, 21.007], [3.998, 1.504, 23.162], [6.02, 2.867, 23.067], [5.994, 4.227, 21.014], [3.977, 5.637, 16.97], [3.996, 7.05, 18.981], [6.014, 8.442, 18.957], [5.993, 9.979, 17.062], [3.98, 5.629, 20.993], [3.89, 6.955, 23.048], [6.0, 8.471, 23.077], [6.098, 9.881, 20.901], [0.025, 0.04, 25.099], [0.014, 1.437, 27.115], [1.976, 2.867, 27.098], [1.986, 4.23, 25.091], [0.028, 0.043, 29.13], [0.001, 1.405, 31.181], [1.974, 2.856, 31.201], [2.001, 4.196, 29.14], [0.017, 5.636, 25.1], [0.004, 7.019, 27.105], [1.982, 8.454, 27.096], [1.996, 9.877, 25.083], [0.019, 5.617, 29.125], [0.094, 6.929, 31.185], [1.975, 8.455, 31.207], [1.894, 9.78, 29.154], [3.97, 0.032, 25.104], [3.991, 1.532, 27.011], [6.021, 2.873, 27.096], [6.005, 4.262, 25.082], [3.965, 0.048, 29.141], [3.998, 1.504, 31.296], [6.02, 2.867, 31.201], [5.994, 4.227, 29.148], [3.977, 5.637, 25.104], [3.996, 7.05, 27.115], [6.014, 8.442, 27.091], [5.993, 9.979, 25.196], [3.98, 5.629, 29.127], [3.89, 6.955, 31.183], [6.0, 8.471, 31.211], [6.098, 9.881, 29.036]]}, "superlattice_after_relaxing": {"cell_A": [[7.992, 0.0, 0.0], [0.0, 11.302, 0.0], [0.0, 0.0, 32.2]], "symbols": ["Al", "As", "Al", "As", "Al", "As", "Al", "As", "Al", "As", "Al", "As", "Al", "As", "Al", "As", "Al", "As", "Al", "As", "Al", "P", "Al", "As", "Al", "As", "Al", "As", "Al", "As", "Al", "P", "Al", "As", "Al", "As", "Al", "As", "Al", "As", "Al", "As", "Al", "As", "Al", "As", "Al", "As", "Al", "As", "Al", "As", "Al", "P", "Al", "As", "Al", "As", "Al", "As", "Al", "As", "Al", "P", "Zn", "Se", "Zn", "Se", "Zn", "Se", "Zn", "Se", "Zn", "Se", "Zn", "Se", "Zn", "Se", "Zn", "Se", "Zn", "Se", "Zn", "Se", "Cd", "Se", "Zn", "Se", "Zn", "Se", "Zn", "Se", "Zn", "Se", "Cd", "Se", "Zn", "Se", "Zn", "Se", "Zn", "Se", "Zn", "Se", "Zn", "Se", "Zn", "Se", "Zn", "Se", "Zn", "Se", "Zn", "Se", "Zn", "Se", "Cd", "Se", "Zn", "Se", "Zn", "Se", "Zn", "Se", "Zn", "Se", "Cd", "Se"], "positions_A": [[8.013, 11.365, 1.03], [7.992, 1.493, 3.009], [1.997, 2.901, 3.055], [1.989, 4.273, 1.048], [7.948, 11.344, 4.998], [7.987, 1.49, 6.976], [2.041, 2.865, 6.998], [2.004, 4.326, 5.032], [7.999, 5.668, 1.072], [7.981, 7.174, 3.009], [2.001, 8.578, 2.998], [1.997, 9.944, 0.966], [-0.003, 5.73, 5.003], [7.982, 7.162, 6.985], [1.998, 8.56, 6.992], [2.007, 9.986, 5.006], [3.97, 0.063, 1.094], [3.994, 1.495, 3.065], [5.992, 2.909, 3.0], [5.999, 4.301, 0.997], [4.037, 11.382, 5.07], [4.003, 1.491, 6.995], [5.953, 2.873, 6.994], [5.987, 4.312, 5.007], [3.983, 5.66, 1.034], [4.005, 7.166, 2.977], [5.988, 8.615, 3.099], [5.992, 10.044, 1.133], [3.998, 5.742, 4.981], [4.006, 7.161, 6.978], [5.994, 8.596, 6.978], [5.983, 9.986, 5.051], [7.992, 11.386, 8.978], [7.987, 1.485, 10.982], [2.0, 2.898, 10.989], [2.005, 4.312, 8.985], [7.952, 11.351, 12.97], [7.989, 1.451, 14.964], [2.041, 2.792, 14.901], [2.005, 4.312, 12.985], [7.987, 5.732, 8.973], [7.985, 7.158, 10.973], [2.005, 8.566, 10.987], [2.008, 9.985, 8.983], [0.003, 5.732, 12.969], [7.985, 7.151, 14.944], [2.004, 8.51, 14.932], [2.009, 9.989, 12.988], [3.999, 0.119, 8.941], [4.003, 1.488, 10.969], [5.994, 2.907, 10.984], [5.989, 4.312, 8.98], [4.04, 11.384, 12.979], [4.008, 1.463, 14.903], [5.959, 2.808, 14.924], [5.992, 4.313, 12.992], [4.002, 5.741, 8.977], [4.006, 7.156, 10.977], [5.99, 8.6, 11.021], [5.986, 9.988, 8.994], [3.998, 5.736, 12.971], [4.01, 7.141, 14.96], [5.995, 8.548, 14.859], [5.988, 9.989, 12.968], [0.006, 0.009, 16.889], [0.012, 1.34, 18.964], [1.979, 2.775, 18.905], [2.007, 4.202, 16.902], [0.028, -0.049, 20.975], [-0.001, 1.305, 23.032], [1.973, 2.76, 23.031], [1.999, 4.096, 20.962], [-0.002, 5.659, 16.823], [0.003, 6.914, 18.939], [1.981, 8.35, 18.952], [2.018, 9.852, 16.979], [0.019, 5.529, 20.966], [0.086, 6.838, 23.03], [1.975, 8.356, 23.047], [1.894, 9.69, 20.998], [4.002, 0.06, 16.762], [3.996, 1.431, 18.795], [6.02, 2.769, 18.953], [5.995, 4.191, 16.939], [3.96, -0.031, 20.949], [3.996, 1.401, 23.129], [6.018, 2.766, 23.037], [5.994, 4.134, 20.991], [4.007, 5.682, 16.876], [3.996, 6.956, 18.984], [6.012, 8.343, 18.875], [5.985, 9.855, 16.917], [3.978, 5.532, 20.982], [3.893, 6.86, 23.035], [5.995, 8.398, 23.008], [6.094, 9.797, 20.816], [0.023, -0.057, 25.088], [0.012, 1.338, 27.107], [1.975, 2.771, 27.085], [1.983, 4.129, 25.067], [0.023, -0.068, 29.116], [0.0, 1.363, 31.148], [1.967, 2.887, 31.278], [1.998, 4.107, 29.126], [0.013, 5.539, 25.084], [-0.0, 6.927, 27.091], [1.98, 8.361, 27.064], [1.996, 9.784, 25.056], [0.014, 5.524, 29.115], [0.091, 6.883, 31.173], [1.975, 8.467, 31.256], [1.894, 9.682, 29.121], [3.969, -0.057, 25.091], [3.988, 1.429, 27.014], [6.019, 2.773, 27.073], [6.002, 4.159, 25.057], [3.967, -0.052, 29.158], [3.995, 1.463, 31.304], [6.024, 2.884, 31.253], [5.993, 4.134, 29.119], [3.976, 5.536, 25.09], [3.994, 6.957, 27.097], [6.011, 8.356, 27.064], [5.99, 9.881, 25.157], [3.98, 5.529, 29.104], [3.893, 6.91, 31.146], [5.999, 8.487, 31.31], [6.094, 9.77, 29.032]]}, "run_times": ["r²SCAN+rVV10 relaxation of a strained layer in VASP, 2 runs (32 atoms): 893 to 1,659 s each on 16 vCPUs (AMD EPYC).", "r²SCAN and HSE06 levels of a strained layer in VASP, 2 runs (32 atoms): 303 to 1,282 s each on 16 vCPUs (AMD EPYC).", "r²SCAN levels of a strained layer, without and with spin–orbit coupling, in VASP, 2 runs (32 atoms): 271 to 897 s each on 16 vCPUs (AMD EPYC, Intel Xeon).", "r²SCAN relaxation of the superlattice in VASP (128 atoms): 2,243 s on 60 vCPUs (AMD EPYC)."]}